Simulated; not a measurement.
{"formula": "Hf3TiS8", "space_group": "R-3m", "property": "relaxed structure and formation energy", "method": {"name": "r²SCAN+rVV10", "program": "dft", "known_error": "On layered crystals in our tests, it missed measured formation enthalpies by 0.08 eV per atom and volumes by 1.9% on average. Its competing phases and elements may have used one too. Put on one zero, their energies agreed within 0.13 meV per atom in nine of ten, but about one magnetic run in fifty ended in another state."}, "notes": ["A learned potential took the relaxation's first steps, and DFT finished it. No distortion of lower symmetry was looked for, except any that an order of spins or orbitals brings, so the crystal may be unstable against one.", "The values with spin–orbit coupling rest on a further run, with no atom moved. All the others leave it out.", "The hull is built from a list of measured and predicted phases of these elements, in the same method. Most of those were relaxed by a learned potential and then loosely by DFT, which in a few left the potential's cell as it was.", "In our tests the cohesive energies of 22 transition metals missed by 0.4 eV per atom on average, and a compound carries its elements' errors in proportion.", "A label such as S1 counts that element's sites, in the structure's order.", "The formation energy is relative to hcp Hf, ω-Ti (lower in r²SCAN+rVV10 than its usual form) and orthorhombic S₈.", "Our list of phases has no other structure of this formula, so none was compared."], "caution": "Some of these results are doubtful; see the notes after them.", "structure": {"cell": {"a": 7.165, "c": 17.959}, "sites": [["Hf", "9d", 0.5, 0, 0.5], ["Ti", "3b", 0, 0, 0.5], ["S", "6c", 0, 0, 0.2476], ["S", "18h", 0.1615, 0.8385, 0.579]], "relaxed_in": "r²SCAN+rVV10", "before_relaxation": {"source": "a calculated one from the Alexandria database", "space_group": "C2/m", "cell": {"a": 12.448, "b": 7.19, "c": 7.988, "beta": 121.85}, "sites": [["Hf", "2a", 0, 0, 0], ["Hf", "4e", 0.25, 0.25, 0], ["Ti", "2b", 0, 0.5, 0], ["S", "4i", 0.2399, 0, 0.2161], ["S", "4i", 0.2671, 0, 0.7896], ["S", "8j", 0.0095, 0.2577, 0.7896]]}}, "values": {"formation_energy_eV_per_atom": -1.712, "energy_above_hull_meV_per_atom": 21, "cohesive_energy_eV_per_atom": 5.84, "band_gap_eV": 0.85, "gap_is_direct": true, "least_direct_gap_eV": 0.85, "density_g_per_cm3": 5.24, "volume_Å3_per_atom": 22.18, "magnetic_order": "none", "formation_energy_with_spin_orbit_eV_per_atom": -1.711, "band_gap_with_spin_orbit_eV": 0.78, "least_direct_gap_with_spin_orbit_eV": 0.78, "dimensions_of_bonding": 2, "is_polar": false, "nearest_neighbours_Å": {"Ti–S": 2.46, "Hf–S": 2.53}, "neighbours": {"Hf": "6 S (2 at 2.53 and 4 at 2.54 Å) [HfS₆ octahedron, angles 87 to 93°]", "Ti": "6 S at 2.46 Å [TiS₆ octahedron]", "S1": "3 Hf at 2.53 Å", "S2": "1 Ti at 2.46 Å and 2 Hf at 2.54 Å"}, "shortest_distances_of_other_pairs_Å": {"Hf–Hf": 3.58, "Hf–Ti": 3.58}, "lowest_mixture_of_other_formulas": [{"formula": "HfS2", "space_group": "P-3m1", "share_of_atoms": 0.75, "formation_energy_eV_per_atom": -1.806, "structure_is_from": "the Materials Project"}, {"formula": "TiS2", "space_group": "P-3m1", "share_of_atoms": 0.25, "formation_energy_eV_per_atom": -1.515, "structure_is_from": "the Materials Project"}], "energy_above_that_mixture_meV_per_atom": 21}, "notes_on_the_results": {"notes": ["The crystal's relaxation began in space group C2/m with 12 atoms in the primitive cell, and ended within 0.03 Å of the higher symmetry of space group R-3m.", "Through its 6 S, Hf shares edges with 4 Hf and 2 Ti. Through its 6 S, Ti shares edges with 6 Hf.", "The strongest bonds, judged by their lengths, form layers, and the shortest contact between those is S–S at 3.70 Å.", "The relaxed crystal is itself among the listed phases, one from Alexandria.", "No moments survive from a start with parallel spins.", "The band gap is direct, at Γ.", "At its size, the gap in r²SCAN+rVV10 is typically 20 to 40% too narrow, by our tests, and can be under half the real one."]}, "run_times": {"relaxation_and_ground_state": ["The learned potential PET-MAD, first guess at the structure, which DFT may not use (12 atoms): 15 s on 4 vCPUs (AMD EPYC).", "r²SCAN+rVV10 single point, 2 runs (12 atoms): 12 s (36 k-points, spin-polarised) and 12 s (48 k-points) on 4 vCPUs (AMD EPYC).", "r²SCAN+rVV10 single point (12 atoms, 6×6×6 k-mesh): 15 s on 16 vCPUs (AMD EPYC).", "r²SCAN+rVV10 relaxation, 2 runs (12 atoms): 9 s (144 k-points, 2 steps) and 17 s (72 k-points, 7 steps) on 16 vCPUs (AMD EPYC).", "r²SCAN+rVV10 single point with band energies, 4 runs (12 atoms, 108 k-points): from 8 s (bands at 56 k-points) to 12 s (bands at 145 k-points) on 16 vCPUs (AMD EPYC), summing to 38 s.", "r²SCAN+rVV10+SOC single point with band energies (12 atoms, 48 k-points, bands at 12 k-points): 14 s on 16 vCPUs (AMD EPYC).", "Together these used 27 vCPU-minutes."]}}